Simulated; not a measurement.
{"formula": "ScNiPdIn", "space_group": "F-43m", "property": "plasma frequency and Fermi velocity", "method": {"name": "r²SCAN", "program": "The DFT code and BoltzTraP2 26.3.1", "known_error": "In our tests on 28 metals, its plasma frequencies missed the measured ones by 13% in the median and were mostly too high, most of all in the magnets Fe and FeSn, at 1.7 and 2.6 times the measured."}, "notes": ["BoltzTraP2 interpolated the bands from 120 irreducible k-points. The sums over the Fermi surface are at 300 K, without spin–orbit coupling. The plasma frequency is Drude's, unscreened. All electrons are taken to have one mean free path λ, which isn't calculated. Correlations that make electrons heavier are left out."], "structure": {"cell": {"a": 6.392}, "sites": [["Sc", "4a", 0, 0, 0], ["Ni", "4c", 0.25, 0.25, 0.25], ["Pd", "4d", 0.75, 0.75, 0.75], ["In", "4b", 0.5, 0.5, 0.5]], "relaxed_in": "r²SCAN", "starting_structure": "a calculated one from the Open Quantum Materials Database"}, "values": {"plasma_frequency_eV": 5.65, "rms_fermi_velocity_1e5_m_per_s": 6.13, "resistivity_times_mean_free_path_1e-16_ohm_m2": 9.57}, "ground_state": {"method": "r²SCAN", "program": "dft", "energy_above_hull_meV_per_atom": 33, "magnetic_order": "none"}, "notes_on_the_results": {"notes": ["On their own k-mesh, these sums have 0.53 states per eV and atom at the Fermi level."]}, "run_times": {"this_property": ["r²SCAN single point with band energies, 3 runs (4 atoms, 9×9×9 k-mesh): from 7 s (bands at 47 k-points) to 13 s (bands at 320 k-points) on 4 vCPUs (AMD EPYC), summing to 32 s.", "BoltzTraP2, band interpolation and Boltzmann transport, 2 runs (4 atoms, 4 bands): 6 s (120 irreducible k-points) and 7 s (47 irreducible k-points) on 4 vCPUs (AMD EPYC).", "Together these used 3.0 vCPU-minutes."]}}